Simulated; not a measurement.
{"formula": "CaUP2", "space_group": "R-3m", "property": "band gap", "method": {"name": "HSE06, without phonons or spin–orbit coupling", "program": "dft", "known_error": "We have no test on such magnets, and in our tests on four magnetic dioxides of actinides HSE06 missed the measured gap by 0.3 eV on average."}, "notes": ["Whether the gap is direct is judged in the zone of the magnetic cell, which is twice as large as the crystal's primitive cell and folds its bands.", "HSE06 with spin–orbit coupling isn't set up here for magnets.", "Spin–orbit coupling, which is left out, splits a partly filled f shell, and may change this gap markedly.", "The remaining notes are on the crystal's structure and ground state.", "A partly filled 5f shell has several states in r²SCAN, and a calculation can end in one that is up to 0.1 eV per atom above the lowest, with another gap and another ranking of the magnetic orders. In our tests, r²SCAN's volumes for metals with moments on uranium ran from 4% too small to 7% too large.", "DFT can miss strong correlation in the 5f bands of uranium, so the real states at the Fermi level may be quite different.", "r²SCAN can give a metal moments that are too large, or that the real one lacks, and can choose the wrong order."], "caution": "The crystal's structure or ground state is in some doubt; see the notes after the results.", "values": {"band_gap_eV": 0.23, "gap_type": "indirect", "least_direct_gap_eV": 0.6, "band_gap_with_spin_orbit_eV": null}, "structure": {"cell": {"a": 4.09, "c": 19.961}, "sites": [["Ca", "3a", 0, 0, 0], ["U", "3b", 0, 0, 0.5], ["P", "6c", 0, 0, 0.2434]], "relaxed_in": "r²SCAN", "starting_structure": "a calculated one from the Alexandria database"}, "ground_state": {"method": "r²SCAN", "program": "dft", "energy_above_hull_meV_per_atom": 0, "band_gap_eV": 0.0, "band_gap_with_spin_orbit_eV": 0.0, "magnetic_order": "antiferromagnetic", "kind_of_order_is_decided_in_this_method": false}, "notes_on_the_results": {"notes": ["The remaining notes are on the crystal's structure and ground state.", "The ground state's moments on uranium are the spins alone, without the orbital moments that spin–orbit coupling brings. The real moments on uranium, and their order, may be quite different, and in many such metals they vanish.", "The magnetic order is undecided, since the lowest states are too close to rank with confidence.", "Against the structure on which the magnetic orders were first compared, the lowest one's relaxation strains the crystal by up to 1.6%."]}, "run_times": {"this_property": ["HSE06 single point with band energies, 2 runs (8 atoms, 80 k-points, spin-polarised): 12 min (bands at 6 k-points) and 28 min (bands at 5 k-points) on 16 vCPUs.", "PBEsol+U single point, 2 runs (8 atoms, 12 k-points, spin-polarised): 6 to 17 s each on 4 vCPUs (Intel Xeon).", "PBEsol+U search for the lowest filling of the orbitals (8 atoms, 12 k-points, spin-polarised, light settings): 1.9 min on 4 vCPUs (Intel Xeon).", "HSE06 single point with band energies, with its SCF unconverged, 2 runs (8 atoms, 80 k-points, bands at 6 k-points, spin-polarised): 86 s to 7.2 min each on 16 vCPUs (Intel Xeon).", "Together these used 13 vCPU-hours."]}}